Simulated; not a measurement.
{"formula": "C17H10FN3O2", "space_group": "P-1", "property": "electric field gradients and quadrupole couplings", "method": {"name": "r²SCAN+rVV10", "program": "dft", "known_error": "In our tests on 74 crystals, 83 quadrupole couplings of various elements lay typically 10% from the measured ones, and within 25% four times in five, though small ones can be far off."}, "notes": ["The gradients are for atoms at rest. Vzz is the tensor's principal value of largest size. A coupling is the size of eQVzz/h, for the isotope's tabulated quadrupole moment Q (Stone, IAEA, INDC(NDS)-0833, 2021). A site's number counts its element's sites in the structure's order.", "Our tests had no ²H, and no ¹⁴N in a molecule. Where water or a CH₃, NH₃ or NH₄ group turns, a measured coupling is an average, and can be far smaller.", "The remaining notes are on the crystal's structure and ground state.", "In a crystal of molecules, the gap in r²SCAN+rVV10 was typically 35 to 45% narrower than by G₀W₀ in our tests."], "caution": "Some of these results are doubtful; see the notes after them.", "values": {"sites": {"C1": {"Vzz_1e21_V_per_m2": 2.12, "asymmetry": 0.29}, "C2": {"Vzz_1e21_V_per_m2": -1.54, "asymmetry": 0.51}, "C3": {"Vzz_1e21_V_per_m2": -3.84, "asymmetry": 0.45}, "C4": {"Vzz_1e21_V_per_m2": 2.3, "asymmetry": 0.9}, "C5": {"Vzz_1e21_V_per_m2": 2.11, "asymmetry": 0.36}, "C6": {"Vzz_1e21_V_per_m2": 2.87, "asymmetry": 0.06}, "C7": {"Vzz_1e21_V_per_m2": 2.17, "asymmetry": 0.59}, "C8": {"Vzz_1e21_V_per_m2": -2.94, "asymmetry": 0.17}, "C9": {"Vzz_1e21_V_per_m2": 3.17, "asymmetry": 0.1}, "C10": {"Vzz_1e21_V_per_m2": -3.26, "asymmetry": 0.31}, "C11": {"Vzz_1e21_V_per_m2": 2.04, "asymmetry": 0.36}, "C12": {"Vzz_1e21_V_per_m2": 3.9, "asymmetry": 0.18}, "C13": {"Vzz_1e21_V_per_m2": -4.49, "asymmetry": 0.9}, "C14": {"Vzz_1e21_V_per_m2": 3.14, "asymmetry": 0.16}, "C15": {"Vzz_1e21_V_per_m2": 2.73, "asymmetry": 0.11}, "C16": {"Vzz_1e21_V_per_m2": 2.28, "asymmetry": 0.24}, "C17": {"Vzz_1e21_V_per_m2": 3.3, "asymmetry": 0.28}, "H1": {"Vzz_1e21_V_per_m2": 2.9, "asymmetry": 0.07, "isotope": "2H", "quadrupole_coupling_size_MHz": 0.201, "highest_NQR_line_MHz": 0.154}, "H2": {"Vzz_1e21_V_per_m2": 2.9, "asymmetry": 0.06, "isotope": "2H", "quadrupole_coupling_size_MHz": 0.2, "highest_NQR_line_MHz": 0.153}, "H3": {"Vzz_1e21_V_per_m2": 2.91, "asymmetry": 0.07, "isotope": "2H", "quadrupole_coupling_size_MHz": 0.201, "highest_NQR_line_MHz": 0.155}, "H4": {"Vzz_1e21_V_per_m2": 2.9, "asymmetry": 0.06, "isotope": "2H", "quadrupole_coupling_size_MHz": 0.2, "highest_NQR_line_MHz": 0.153}, "H5": {"Vzz_1e21_V_per_m2": 2.86, "asymmetry": 0.06, "isotope": "2H", "quadrupole_coupling_size_MHz": 0.198, "highest_NQR_line_MHz": 0.152}, "H6": {"Vzz_1e21_V_per_m2": 2.74, "asymmetry": 0.04, "isotope": "2H", "quadrupole_coupling_size_MHz": 0.189, "highest_NQR_line_MHz": 0.144}, "H7": {"Vzz_1e21_V_per_m2": 2.74, "asymmetry": 0.08, "isotope": "2H", "quadrupole_coupling_size_MHz": 0.189, "highest_NQR_line_MHz": 0.146}, "H8": {"Vzz_1e21_V_per_m2": 2.89, "asymmetry": 0.07, "isotope": "2H", "quadrupole_coupling_size_MHz": 0.2, "highest_NQR_line_MHz": 0.153}, "H9": {"Vzz_1e21_V_per_m2": 2.95, "asymmetry": 0.06, "isotope": "2H", "quadrupole_coupling_size_MHz": 0.204, "highest_NQR_line_MHz": 0.156}, "H10": {"Vzz_1e21_V_per_m2": 2.71, "asymmetry": 0.08, "isotope": "2H", "quadrupole_coupling_size_MHz": 0.187, "highest_NQR_line_MHz": 0.144}, "O1": {"Vzz_1e21_V_per_m2": 15.3, "asymmetry": 0.1, "isotope": "17O", "quadrupole_coupling_size_MHz": 9.48, "highest_NQR_line_MHz": 2.84}, "O2": {"Vzz_1e21_V_per_m2": -14.3, "asymmetry": 0.15, "isotope": "17O", "quadrupole_coupling_size_MHz": 8.85, "highest_NQR_line_MHz": 2.64}, "N1": {"Vzz_1e21_V_per_m2": -5.2, "asymmetry": 0.43, "Vzz_axis": "at 90° to its shortest bond (to C)", "isotope": "14N", "quadrupole_coupling_size_MHz": 2.57, "highest_NQR_line_MHz": 2.21}, "N2": {"Vzz_1e21_V_per_m2": -9.4, "asymmetry": 0.16, "Vzz_axis": "at 65° to its shortest bond (to N)", "isotope": "14N", "quadrupole_coupling_size_MHz": 4.64, "highest_NQR_line_MHz": 3.67}, "N3": {"Vzz_1e21_V_per_m2": -8.51, "asymmetry": 0.98, "isotope": "14N", "quadrupole_coupling_size_MHz": 4.21, "highest_NQR_line_MHz": 4.19}, "F": {"Vzz_1e21_V_per_m2": 27.0, "asymmetry": 0.17}}}, "structure": {"cell": {"a": 5.642, "b": 7.274, "c": 15.568, "alpha": 80.45, "beta": 90, "gamma": 85.94}, "sites": [["C", "2i", 0.0123, 0.0434, 0.1146], ["C", "2i", 0.0069, 0.8533, 0.3537], ["C", "2i", 0.0226, 0.437, 0.2415], ["C", "2i", 0.0282, 0.6763, 0.581], ["C", "2i", 0.0568, 0.4913, 0.1529], ["C", "2i", 0.0833, 0.953, 0.197], ["C", "2i", 0.0697, 0.0494, 0.7322], ["C", "2i", 0.1056, 0.1552, 0.5673], ["C", "2i", 0.1268, 0.4066, 0.8968], ["C", "2i", 0.189, 0.2683, 0.377], ["C", "2i", 0.189, 0.5134, 0.7183], ["C", "2i", 0.2096, 0.5717, 0.6271], ["C", "2i", 0.214, 0.8691, 0.8957], ["C", "2i", 0.2966, 0.958, 0.7453], ["C", "2i", 0.3404, 0.3565, 0.8584], ["C", "2i", 0.3695, 0.8672, 0.8274], ["C", "2i", 0.3706, 0.4077, 0.7699], ["H", "2i", 0.1298, 0.0459, 0.0594], ["H", "2i", 0.102, 0.3644, 0.966], ["H", "2i", 0.2243, 0.4545, 0.124], ["H", "2i", 0.26, 0.8846, 0.207], ["H", "2i", 0.2727, 0.0955, 0.5476], ["H", "2i", 0.3702, 0.5326, 0.5943], ["H", "2i", 0.4177, 0.9563, 0.6913], ["H", "2i", 0.4807, 0.2752, 0.8981], ["H", "2i", 0.4558, 0.2043, 0.1621], ["H", "2i", 0.4683, 0.6327, 0.2623], ["O", "2i", 0.202, 0.3321, 0.2891], ["O", "2i", 0.3585, 0.1721, 0.4113], ["N", "2i", 0.0461, 0.7342, 0.4903], ["N", "2i", 0.2174, 0.7477, 0.367], ["N", "2i", 0.2424, 0.6755, 0.4487], ["F", "2i", 0.2858, 0.7791, 0.9759]], "relaxed_in": "r²SCAN+rVV10", "starting_structure": "a measured one from the Crystallography Open Database"}, "ground_state": {"method": "r²SCAN+rVV10", "program": "dft", "energy_above_hull_meV_per_atom": 315, "magnetic_order": "none"}, "notes_on_the_results": {"notes": ["By Löwdin's projections, N1's p orbital along the axis of Vzz holds 1.43 electrons, and the two across it 1.15 each on average; N2's p orbital along the axis of Vzz holds 1.55 electrons, and the two across it 1.10 each on average; N3's p orbital along the axis of Vzz holds 1.46 electrons, and the two across it 1.07 each on average. These counts move charge from anions to cations, so they compare only between sites with like neighbours, and to about 0.03 electron. In our tests such counts followed large changes of a gradient, but not always those of about 10%.", "Where the asymmetry is near 1, Vzz's sign and axis say little.", "The remaining notes are on the crystal's structure and ground state.", "Its volume ends 7% smaller than in the measured structure from which it began. The calculation leaves out thermal and zero-point expansion."]}, "run_times": {"this_property": ["r²SCAN+rVV10 single point with electric field gradients (66 atoms, 70 k-points): 42 s on 16 vCPUs (Intel Xeon).", "r²SCAN+rVV10 single point (66 atoms, 70 k-points): 92 s on 16 vCPUs (Intel Xeon).", "Together these used 36 vCPU-minutes."]}}